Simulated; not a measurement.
{"formula": "ScNbS4", "space_group": "C2/m", "property": "Seebeck coefficient against doping and temperature", "of": {"carriers": "holes"}, "method": {"name": "Boltzmann equation at a constant relaxation time, on r²SCAN's bands with spin–orbit coupling and without rVV10", "program": "The DFT code and BoltzTraP2 26.3.1", "known_error": "In our tests on six undoped semimetals at 300 K, it had the wrong sign in four, and missed the measured coefficients by 9 to 177 μV/K. In later tests with the DFT code on ScAs and WSi₂, whose bands overlap by over 1 eV, it had the right signs, and missed their small coefficients by up to 7 μV/K. In our tests on 18 doped crystals with gaps under 1 eV in r²SCAN, it missed 76 measured coefficients by 24 μV/K in the median, and nine in ten by under 100."}, "notes": ["BoltzTraP2 interpolated the bands from 516 k-points that symmetry leaves distinct, and misses further points near the edges by about 1 meV.", "The undoped values hang on the gap, and the coefficient above all on the assumption that electrons and holes have the same relaxation time.", "Each mass is that of one parabolic band with as many holes and the same conductivity or Seebeck coefficient. Those are of the holes alone, and count the undoped crystal's own among them.", "The values without an axis are for grains of all orientations side by side. In so low a symmetry the axes are the conductivity's principal ones, which are found anew at each doping and temperature.", "While one sign of carrier conducts, the coefficient depends on how the relaxation time changes with energy, and not on its length. The second set of values has scattering in proportion to the density of states, which in doped crystals missed measurements by more, nearly always falling short, and sometimes had the wrong sign.", "Doping only moves the Fermi level in the static crystal's bands, which is crude at 10²¹ per cm³. Phonon drag and polarons are left out, and whether the crystal can be so doped or so heated isn't calculated."], "caution": "Some of these results are doubtful; see the notes after them.", "values": {"net_doping_per_cm3": [1e+18, 1e+19, 1e+20, 1e+21], "seebeck_coefficient_microvolt_per_K": {"300 K": [-19, 18, 132, 47], "600 K": [-22, -12, 78, 91], "900 K": [-12, -7, 40, 119]}, "seebeck_coefficient_with_scattering_by_density_of_states_microvolt_per_K": {"300 K": [-53, -44, 62, 14], "600 K": [-32, -28, 14, 39], "900 K": [-31, -29, -7, 54]}, "seebeck_coefficient_by_axis_microvolt_per_K": {"best conducting": {"300 K": [-182, 191, 137, 27], "600 K": [-165, -162, 161, 58], "900 K": [-142, -139, -106, 86]}, "second": {"300 K": [181, -175, 71, 60], "600 K": [161, 163, -84, 110], "900 K": [158, 159, 160, 125]}, "third": {"300 K": [98, 122, 186, 71], "600 K": [197, 201, 221, 127], "900 K": [242, 242, 242, 162]}}, "conductivity_over_relaxation_time_1e18_per_ohm_m_s": {"300 K": [2.4, 2.4, 4.8, 38], "600 K": [7.1, 7.1, 7.8, 38], "900 K": [13, 13, 14, 37]}, "conductivity_over_relaxation_time_by_axis_1e18_per_ohm_m_s": {"best conducting": {"300 K": [3.8, 3.3, 11, 54], "600 K": [12, 12, 12, 51], "900 K": [24, 23, 20, 47]}, "second": {"300 K": [2.8, 3.3, 2.3, 32], "600 K": [7.3, 7.6, 8.7, 33], "900 K": [12, 12, 15, 34]}, "third": {"300 K": [0.52, 0.55, 1.6, 28], "600 K": [1.9, 2.0, 3.1, 29], "900 K": [4.4, 4.5, 5.8, 31]}}, "undoped_seebeck_coefficient_microvolt_per_K": {"300 K": -24, "600 K": -23, "900 K": -13}, "undoped_seebeck_coefficient_with_scattering_by_density_of_states_microvolt_per_K": {"300 K": -54, "600 K": -32, "900 K": -31}, "undoped_seebeck_coefficient_by_axis_microvolt_per_K": {"best conducting": {"300 K": -182, "600 K": -166, "900 K": -142}, "second": {"300 K": 180, "600 K": 160, "900 K": 158}, "third": {"300 K": 96, "600 K": 197, "900 K": 242}}, "undoped_conductivity_over_relaxation_time_1e18_per_ohm_m_s": {"300 K": 2.4, "600 K": 7.1, "900 K": 13}, "undoped_conductivity_over_relaxation_time_by_axis_1e18_per_ohm_m_s": {"best conducting": {"300 K": 3.9, "600 K": 12, "900 K": 24}, "second": {"300 K": 2.7, "600 K": 7.3, "900 K": 12}, "third": {"300 K": 0.51, "600 K": 1.9, "900 K": 4.4}}, "undoped_carriers_of_each_sign_per_cm3": {"300 K": 2e+19, "600 K": 7.1e+19, "900 K": 1.5e+20}, "fermi_level_below_the_valence_band_top_eV": {"300 K": [-0.03, -0.02, 0.03, 0.22], "600 K": [-0.03, -0.03, 0.01, 0.21], "900 K": [-0.04, -0.04, -0.01, 0.19]}, "conductivity_mass_in_electron_masses": {"300 K": [0.61, 0.61, 0.63, 0.74], "600 K": [0.67, 0.67, 0.67, 0.75], "900 K": [0.71, 0.71, 0.72, 0.77]}, "seebeck_mass_in_electron_masses": {"300 K": [1.5, 1.5, 1.4, 1.6], "600 K": [1.4, 1.4, 1.4, 1.6], "900 K": [1.5, 1.5, 1.5, 1.6]}, "highest_power_factor_over_relaxation_time_1e10_W_per_m_K2_s": {"300 K": 10, "600 K": 31, "900 K": 53}, "doping_at_that_power_factor_per_cm3": {"300 K": 2e+20, "600 K": 1e+21, "900 K": 1e+21}, "seebeck_coefficient_at_that_power_factor_microvolt_per_K": {"300 K": 107, "600 K": 91, "900 K": 119}, "with_a_coefficient_of_at_least_100_microvolt_per_K": {"highest_power_factor_over_relaxation_time_1e10_W_per_m_K2_s": {"600 K": 30}, "doping_at_that_power_factor_per_cm3": {"600 K": 8e+20}, "seebeck_coefficient_at_that_power_factor_microvolt_per_K": {"600 K": 101}}, "gap_of_these_bands_eV": 0.01}, "structure": {"cell": {"a": 13.067, "b": 3.547, "c": 6.202, "beta": 118.35}, "sites": [["Sc", "2a", 0, 0, 0], ["Nb", "2d", 0, 0.5, 0.5], ["S", "4i", 0.1253, 0, 0.7814], ["S", "4i", 0.3767, 0, 0.6943]], "relaxed_in": "r²SCAN+rVV10", "starting_structure": "a calculated one from the Alexandria database"}, "ground_state": {"method": "r²SCAN+rVV10", "program": "dft", "energy_above_hull_meV_per_atom": 78, "magnetic_order": "none"}, "notes_on_the_results": {"notes": ["The undoped crystal's own electrons and holes change the coefficient by 10 μV/K or more up to 10²⁰ per cm³ at 300 K, up to 10²⁰ at 600 K and up to 10²⁰ at 900 K, and the second set's often at heavier doping and lower temperature too. Those values, of which some even have their sign reversed, hang on the gap, and on giving electrons and holes the same relaxation time. r²SCAN usually makes a gap too narrow. HSE06 gives these bands a gap of 0.32 eV.", "The bands have next to no gap or overlap, against a gap or overlap of under 0.05 eV without spin–orbit coupling. A narrow gap or an overlap can change much with the method, and these results with it.", "Within 0.3 eV of their top, the valence bands have maxima at a point near k = (0.04, 0.04, −0.04) (one valley), at Γ (one valley, 0.05 eV lower) and at Γ (one valley, 0.21 eV lower). Here k is in the reciprocal axes of the conventional cell. Valleys with a barrier of under 15 meV between them count as one.", "If the real crystal has a gap, even HSE06 may leave it too narrow or closed, since the structure was relaxed without one, which can move the bonds that set it.", "The highest power factor is sought among the dopings of 10¹⁷ to 10²¹ per cm³ that give the coefficient the carriers' own sign, and leave the Fermi level within 0.5 eV of the gap. At 600 and 900 K it is still rising at one of those limits. At 600 K its coefficient is under 100 μV/K in size, so the carriers' own conduction of heat would leave a poor thermoelectric.", "The remaining notes are on the crystal's structure and ground state.", "The ground state's bands, in r²SCAN+rVV10, touch or overlap only slightly, and that functional can close a real gap."]}, "run_times": {"this_property": ["r²SCAN single point, 2 runs (6 atoms): 5 s (64 k-points) and 18 s (768 k-points) on 4 vCPUs (AMD EPYC).", "r²SCAN single point with band energies, 2 runs (6 atoms, 384 k-points): 10 s (bands at 483 k-points) and 21 s (bands at 1,711 k-points) on 16 vCPUs (AMD EPYC).", "r²SCAN single point with band energies (6 atoms, 384 k-points, bands at 13 k-points): 11 s on 4 vCPUs (AMD EPYC).", "r²SCAN+SOC single point with band energies, 3 runs (6 atoms, 432 k-points): from 17 s (bands at 85 k-points) to 25 s (bands at 205 k-points) on 16 vCPUs (Intel Xeon), summing to 65 s.", "BoltzTraP2, band interpolation and Boltzmann transport (6 atoms, 6 bands, 516 irreducible k-points): 6 s on 4 vCPUs (Intel Xeon).", "BoltzTraP2, band interpolation and search for valleys (6 atoms, 6 bands, 516 irreducible k-points): 5 s on 4 vCPUs (Intel Xeon).", "Together these used 29 vCPU-minutes."]}}